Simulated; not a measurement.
{"formula": "Sc5Ga4", "space_group": "C2/m", "property": "relaxed structure and formation energy", "method": {"name": "r²SCAN", "program": "dft", "known_error": "On alloys and other crystals with few anions or none in our tests, it missed measured formation enthalpies by 0.05 eV per atom and volumes by 1.5% on average. Its competing phases and elements may have used any of our builds. Put on one zero, their energies agreed within 0.13 meV per atom in nine of ten, but about one magnetic run in fifty ended in another state."}, "notes": ["A learned potential took the relaxation's first steps, and DFT finished it. No distortion of lower symmetry was looked for, except any that an order of spins or orbitals brings, so the crystal may be unstable against one.", "The hull is built from a list of measured and predicted phases of these elements, in the same method. Most of those were relaxed by a learned potential and then loosely by DFT, which in a few left the potential's cell as it was.", "In our tests the cohesive energies of 22 transition metals missed by 0.4 eV per atom on average, and a compound carries its elements' errors in proportion.", "The states at the Fermi level are averaged over about 0.1 eV.", "A label such as Sc1 counts that element's sites, in the structure's order.", "The formation energy is relative to hcp Sc (ferromagnetic in r²SCAN, unlike the real metal; the moments lower that metal by about 40 meV per Sc atom) and α-Ga."], "structure": {"cell": {"a": 10.144, "b": 4.185, "c": 9.372, "beta": 112.96}, "sites": [["Sc", "2a", 0, 0, 0], ["Sc", "4i", 0.0954, 0, 0.3883], ["Sc", "4i", 0.244, 0, 0.8249], ["Ga", "4i", 0.3741, 0, 0.3891], ["Ga", "4i", 0.4477, 0, 0.1607]], "relaxed_in": "r²SCAN", "before_relaxation": {"source": "a calculated one from the Alexandria database", "space_group": "C2/m", "cell": {"a": 10.163, "b": 4.213, "c": 9.407, "beta": 113.3}, "sites": [["Sc", "2a", 0, 0, 0], ["Sc", "4i", 0.0952, 0, 0.3888], ["Sc", "4i", 0.2453, 0, 0.8245], ["Ga", "4i", 0.3723, 0, 0.3893], ["Ga", "4i", 0.4474, 0, 0.1605]]}}, "values": {"formation_energy_eV_per_atom": -0.622, "energy_above_hull_meV_per_atom": 39, "cohesive_energy_eV_per_atom": 4.12, "band_gap_eV": 0.0, "states_at_fermi_level_per_eV_per_atom": 0.61, "unenhanced_sommerfeld_coefficient_mJ_per_K2_per_mol_of_atoms": 1.44, "density_g_per_cm3": 4.57, "volume_Å3_per_atom": 20.35, "magnetic_order": "none", "dimensions_of_bonding": 3, "is_polar": false, "nearest_neighbours_Å": {"Ga–Ga": 2.53, "Sc–Ga": 2.75}, "neighbours": {"Sc1": "4 Ga at 2.75 Å and 8 Sc (4 at 3.24, 2 at 3.38 and 2 at 3.46 Å)", "Sc2": "7 Ga at 2.82 to 3.07 Å and 8 Sc at 3.24 to 3.77 Å", "Sc3": "6 Ga at 2.82 to 3.08 Å and 9 Sc at 3.24 to 3.85 Å", "Ga1": "2 Ga at 2.53 and 2.59 Å and 7 Sc (3 at 2.82, 2 at 2.88 and 2 at 3.07 Å)", "Ga2": "1 Ga at 2.53 Å and 8 Sc at 2.75 to 3.08 Å"}, "lowest_mixture_of_other_formulas": [{"formula": "Sc3Ga2", "space_group": "I4/mcm", "share_of_atoms": 0.556, "formation_energy_eV_per_atom": -0.643, "structure_is_from": "the Materials Project"}, {"formula": "ScGa", "space_group": "Cmcm", "share_of_atoms": 0.444, "formation_energy_eV_per_atom": -0.683, "structure_is_from": "the Materials Project"}], "energy_above_that_mixture_meV_per_atom": 39}, "notes_on_the_results": {"notes": ["Another structure of this formula, one from OQMD in space group P2_1/c, lies 24 meV per atom below the crystal. That structure has a formation energy of −0.646 eV per atom and 20.3 Å³ per atom, and is listed with 18 atoms in its primitive cell. On its own mesh of k-points, that structure's gap is zero in r²SCAN.", "No lower state came from starting with parallel or opposed spins."]}, "run_times": {"relaxation_and_ground_state": ["The learned potential PET-MAD, first guess at the structure, which DFT may not use (9 atoms): 11 s on 4 vCPUs (Intel Xeon).", "r²SCAN single point, 2 runs (9 atoms): 13 s (200 k-points, light settings) and 22 s (64 k-points, spin-polarised) on 4 vCPUs.", "r²SCAN single point, 9 runs (9 atoms): from 8 s to 15 s (both of those: 200 k-points, spin-polarised, light settings) on 16 vCPUs, summing to 1.8 min.", "r²SCAN relaxation (9 atoms, 240 k-points, 5 steps): 11 s on 16 vCPUs (AMD EPYC).", "r²SCAN single point with band energies (9 atoms, 240 k-points, bands at 314 k-points): 10 s on 16 vCPUs (AMD EPYC).", "Together these used 37 vCPU-minutes."]}}